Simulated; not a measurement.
{"title": "Selective deposition: Ru(chd)(CO)₃ [tricarbonyl(1,3-cyclohexadiene)ruthenium] on a layer of the inhibitor aniline on bare Cu(111)", "layer": {"each_molecule_binds_by": "aniline → C₆H₆N* + ½ H₂", "molecules_in_the_full_cell": 8, "molecules_per_nm2": 5.4, "note": "The layer is taken as given here, whether or not it would form and last at a process's temperature."}, "notation": "A star marks what is bound to the surface, and an inhibitor's group is written as its formula in square brackets.", "series": [{"series": "Selective deposition: Ru(chd)(CO)₃ [tricarbonyl(1,3-cyclohexadiene)ruthenium] on a layer of aniline on each surface", "what_changes": "the surface"}, {"series": "Selective deposition: each precursor on a layer of aniline on bare Cu(111)", "what_changes": "the precursor"}, {"series": "Selective deposition: Ru(chd)(CO)₃ [tricarbonyl(1,3-cyclohexadiene)ruthenium] on a layer of each inhibitor on bare Cu(111)", "what_changes": "the inhibitor"}], "method": {"slab": "The slab was cut from the bulk crystal, with 4 atomic layers. The lowest 2 are held at the bulk's places. Its pattern was then repeated in a wider cell. Learned potentials proposed the layer's packing. For this record DFT relaxed all but the 54 held atoms of the slab's 212 (Cu₁₀₈C₄₈H₄₈N₈), in a periodic cell of 13.08 by 13.08 Å at 120° (1.48 nm²) that is 30 Å high. Those atoms and that height are the full layer's.", "dft": "Plane-wave PAW DFT, with a cutoff of 540 eV (around which the plane waves fade out), a 2×2 mesh of k-points shifted from Γ by 0.5 and 0.5 of a step, Gaussian smearing of 0.2 eV and a dipole correction. Each gas is one molecule in a box, at the same cutoff. Structures were converged on r²SCAN+rVV10's own forces, to 0.05 eV/Å, or at worst 0.1, unless a doubt says otherwise, by our optimiser, in which a learned potential only chooses the next point. Each energy is then a single point with a search for lower electronic states, magnetic ones included. The values in optB88-vdW and rev-vdW-DF2 are such single points on r²SCAN+rVV10's structures, and not those methods' own minima or saddles.", "search": "The structures were proposed by the potential PET-MAD (PET-MAD-S 1.6, learned from r²SCAN without spin), with D3(BJ) added. For binding, the whole precursor was dropped on the layer from up to 24 starts, and the lowest were briefly annealed with the layer. A reaction's own start counts as bound too, unless the potential's way in to it has a hump that would hinder it. A lower start behind such a hump is noted, or listed as a reaction if it binds by over 1.8 eV. Each search's energies count from the lowest, in DFT, of a few forms of the layer alone, among them any lower one that it had itself made. These reactions were searched, unless a note says otherwise: the sort that is fastest on the clean face and up to two others, at the roomiest places that the layer leaves, and the likeliest of a few sorts of attack on the inhibitor. For each, the precursor was lowered into the layer from up to 24 starts, held with its bonds half made, and annealed. The lowest structures were climbed to saddles, or scanned along those bonds. Where the top was low, the precursor was also drawn back out by stages, to look for a higher point on its way in. DFT then converged the best path's top and its products, but didn't follow the path between them. A saddle has a negative curvature in DFT along the reacting bonds, and may have soft unstable motions besides. Where none was reached, the top is a structure that springs held, without the springs' energy, which can lie above or below the true saddle. Where the way in has a top too, the values are for the one whose free energy at 500 K is estimated to be higher, and each rate takes whichever is higher by its own method and temperature. A second learned potential also annealed some of the best structures, and its structure is used where DFT found that clearly lower. A lower pose or path, or another reaction altogether, may exist.", "states": "All of these are r²SCAN+rVV10's, unless a key names another method. An atom's number is its place in the cell, and a bonded neighbour is any atom within about 1.3 times the sum of the covalent radii, which at a saddle can be a mere contact. Energies count from the surface before the step, with any arriving gas far away. The dipole is the whole cell's, and is positive where its positive end is on top. The room above a site is the mean distance to the inhibitors' nearest heavy atom from points 1.5, 3 and 4.5 Å above it, each counted up to 6 Å.", "rates": "Rates are by transition-state theory, from each named method's energies on r²SCAN+rVV10's structures, with a value for each temperature. The spread is the range of the methods' logarithms. rev-vdW-DF2 and optB88-vdW are close kin, so their agreement shows little. Gases are ideal, with their translation, rigid rotation, symmetry number and spin. Estimated vibrations come from a rule of ours, which turns a gas's rigid motions into soft vibrations and is fitted to calculated ones, so their prefactors are only typical ones. On 919 calculated states, most of them outside that fit, it misses the free energy's thermal part by 12% on average (about 13-fold in a rate at 280 °C), and by far more with bulky ligands, so it's shifted to match a like calculated state where there is one. For a bulky precursor that is bonded or reacting on an insulator's layer, that shift instead comes from fits of ours to how tightly its structure is held, made on about 4,000 calculated states. With each face left out in turn, they miss those states' thermal part by 5% on average (about threefold in a rate at 250 °C). They're less sure in the most crowded states, and at a top that is no saddle. On a conductor's layer the same fits are used, and are less sure, since they were made on insulators. They're corrected there by half of their mean miss on the clean face, for that precursor or else for others. Every site is taken to cover 0.2 nm², to match the calculated one, to ignore its neighbours and to trap each molecule that strikes it while it's empty. Desorption follows from that by detailed balance. “At once” marks a constant over kT/h, about 10¹³ s⁻¹, where this theory fails and no spread is given. A reaction's rate is how fast an unreacted site is converted for good, if that were its only reaction. A product can fall back until its by-product leaves, or until a further step uses it up, which is assumed to take a second. Only the time that a site spends unreacted is counted, so a rate can exceed that step's. The rate includes the wait for a molecule, so it can't exceed the collisions, and methods that all reach that limit may still differ on the barrier. Tunnelling, other conformers and a weakly bound molecule's free gliding are left out, so the spread isn't the whole error. These are single steps on an ideal face, and not rates of growth."}, "known_errors": ["This method's transition states missed our check against measurements: r²SCAN+rVV10 put 18 of 19, mostly of small molecules on silicon and metals, lower against the gas than experiments do, and was off by 0.38 eV on average (76% of their mean size, or 3.7 decades in a rate at 250 °C), and rev-vdW-DF2 by 0.30 eV (59%). A second check judged r²SCAN+rVV10's mean errors by pass marks that we fixed beforehand. Its measurements are mostly of small molecules, and its desorptions mostly of weakly bound ones, near 200 K. The 55 free-energy barriers to desorption from metals were 22% off, mostly too high, which passes, but is no better than guessing one value for all (rev-vdW-DF2 was 30% off, mostly too low, and misses). Without Au and Ag r²SCAN+rVV10's error is 32%, which would miss. The 31 on bare oxides and graphite were 18% off, which passes (rev-vdW-DF2 was 29% off, and misses). The 20 prefactors of desorption were 1.5 decades off, mostly too high, which only just passes, but is no better than guessing one value for all. The 16 free-energy barriers to a first reaction on metals were 26% off, mostly too low, which misses (rev-vdW-DF2 was 26% off, mostly too low, and misses). The 14 free-energy barriers to a layer's decomposition on metals were 51% off, mostly too high, which misses, and is no better than guessing one value for all (rev-vdW-DF2 was 50% off, and misses). The worst was four times too high, in a perfect layer that left its fragments no free site, and 3 more layers gave no value. The 10 chances that a precursor reacts at a collision were 4.2 decades off, too high in 8, which misses, and is no better than guessing one value for all (rev-vdW-DF2 was 4.0 decades off, too high in 8, and misses). About half of those references are our estimates from the dose that saturates a face, whereas the calculation is for its best site. The 12 chances that H₂ or CH₄ reacts at a collision with a metal were 1.6 decades off, too high in 12, which passes (rev-vdW-DF2 was 1.0 decades off, too high in 10, and passes). The 43 full layers' densities were 27% off, which misses. On metals the outcome was right for 42 of 43 molecules that react on heating, and 18 of 27 that leave whole, which misses. Another 5 of its slowest cases hadn't ended. No rate was checked for a precursor of Mo, Ru or Hf, on a native oxide, or for any precursor on a layer.", "The layer is one packing in a small periodic cell, on an ideal slab, and a missing molecule repeats in every cell. A real layer has a range of gaps, and boundaries and dirt, and can spread aside to make room. A co-reactant can also change it, as by hydrolysing a silane's remaining ligands. So these numbers don't say whether a real film grows. No barrier in a layer has been checked against a measurement.", "Forty cases on layers were searched again, from another seed and with twice the effort. In r²SCAN+rVV10, 76 bound states moved by 0.06 eV on average (5% of the binding), and three were lower by 0.2 to 0.9 eV. 126 reactions' tops moved by 0.15 eV (13% of their mean distance from the gas's level): 12 were lower by 0.2 to 1.3 eV, and 14 higher by 0.2 to 1.0. So the fastest rate at 250 °C moved over a hundredfold on 17 of 75 faces. Both searches share their potentials and their rules for sites, and can miss the same path.", "Outside the rates, energies are electronic ones, extrapolated to no smearing, with no zero-point, thermal or entropy terms and no spin–orbit coupling. They hold for this slab and coverage, and the slab's size wasn't varied for this case.", "These are calculated steps on ideal slabs, and no forecast of whether or where a film grows, even where the methods agree. A rule that we built on such steps called 22 of 50 published cases of selective deposition rightly (44%), where always saying “no selectivity” gets 25."], "on_the_full_layer": {"the_layer_alone": {"room_above_the_roomiest_site_Å": 1.9, "work_function_eV": 3.88, "dipole_e_Å": 0.87}, "binding": {"value": {"quantity": "adsorption energy of the whole precursor, which is negative where it binds", "eV": {"r²SCAN+rVV10": -0.45, "optB88-vdW": -0.58, "rev-vdW-DF2": -0.4}, "agreement": "The slab's 3 methods with dispersion agree on the sign, and span 0.18 eV, or 40% of r²SCAN+rVV10's value."}, "held_by": "no bond or hydrogen bond, going by distances", "shortest_distances_Å": {"its Ru to an inhibitor's H": 3.11}, "height_of_its_Ru_above_the_undisturbed_layer's_highest_heavy_atom_Å": 3.9, "bader_charge_of_the_bound_molecule_e": -0.01}, "reactions": [{"sort": "scission of its Ru–chd bond", "equation": "Ru(chd)(CO)₃ → Ru(CO)₃* + chd*"}, {"sort": "scission of its Ru–CO bond", "equation": "Ru(chd)(CO)₃ → Ru(chd)(CO)₂* + CO*", "outcome": "Its products didn't keep their bonds as DFT relaxed them."}], "not_searched": ["No attack on the inhibitor was searched, since none of the usual sorts suits it and this precursor.", "The clean face's reaction Ru(chd)(CO)₃ → RuC₈H₇O₂* + H* + CO*, in which further bonds part too wasn't searched here."], "rates": {"celsius": [150, 250, 350], "gas_pressure_Pa": 10, "log10_collisions_with_a_site_per_second": [4.2, 4.2, 4.1], "the_whole_molecule": {"vibrations": "estimated", "entropy_of_adsorption_J_per_mol_K_at_250_C_and_1_bar": -194, "desorption": {"log10_rate_constant_per_second": {"r²SCAN+rVV10": ["at once", "at once", "at once"], "rev-vdW-DF2": ["at once", "at once", "at once"], "optB88-vdW": [12.4, "at once", "at once"]}}, "log10_share_of_sites_taken_if_it_did_not_react": {"r²SCAN+rVV10": [-9.8, -10.6, -11.2], "rev-vdW-DF2": [-10.4, -11.1, -11.6], "optB88-vdW": [-8.2, -9.4, -10.1], "spread": [2.2, 1.7, 1.5]}}, "reactions": [{"equation": "Ru(chd)(CO)₃ → Ru(CO)₃* + chd*"}]}}, "on_the_layer_with_one_molecule_missing": {"the_layer_alone": {"room_above_the_roomiest_site_Å": 2.7, "work_function_eV": 3.91, "dipole_e_Å": 0.85}, "binding": {"value": {"quantity": "adsorption energy of the whole precursor, which is negative where it binds", "eV": {"r²SCAN+rVV10": -0.51, "optB88-vdW": -0.66, "rev-vdW-DF2": -0.45}, "agreement": "The slab's 3 methods with dispersion agree on the sign, and span 0.21 eV, or 41% of r²SCAN+rVV10's value."}, "held_by": "no bond or hydrogen bond, going by distances", "shortest_distances_Å": {"its C to an inhibitor's H": 2.67}, "height_of_its_Ru_above_the_undisturbed_layer's_highest_heavy_atom_Å": 3.9, "bader_charge_of_the_bound_molecule_e": -0.01}, "reactions": [{"sort": "scission of its Ru–chd bond", "equation": "Ru(chd)(CO)₃ → Ru(CO)₃* + chd*", "outcome": "Its products didn't keep their bonds as DFT relaxed them."}, {"sort": "scission of its Ru–CO bond", "equation": "Ru(chd)(CO)₃ → Ru(chd)(CO)₂* + CO*"}], "not_searched": ["No attack on the inhibitor was searched, since none of the usual sorts suits it and this precursor.", "The clean face's reaction Ru(chd)(CO)₃ → RuC₈H₇O₂* + H* + CO*, in which further bonds part too wasn't searched here."], "rates": {"celsius": [150, 250, 350], "gas_pressure_Pa": 10, "log10_collisions_with_a_site_per_second": [4.2, 4.2, 4.1], "the_whole_molecule": {"vibrations": "estimated", "entropy_of_adsorption_J_per_mol_K_at_250_C_and_1_bar": -194, "desorption": {"log10_rate_constant_per_second": {"r²SCAN+rVV10": ["at once", "at once", "at once"], "rev-vdW-DF2": ["at once", "at once", "at once"], "optB88-vdW": [11.5, 12.8, "at once"]}}, "log10_share_of_sites_taken_if_it_did_not_react": {"r²SCAN+rVV10": [-9.1, -10.1, -10.7], "rev-vdW-DF2": [-9.8, -10.6, -11.2], "optB88-vdW": [-7.3, -8.6, -9.5], "spread": [2.5, 2.0, 1.7]}}, "reactions": [{"equation": "Ru(chd)(CO)₃ → Ru(chd)(CO)₂* + CO*"}]}}, "run_times": ["annealing of the layer with the learned potential PET-MAD and D3(BJ), 2 runs (199 to 212 atoms): 478 to 1,169 s each on 16 vCPUs (AMD EPYC, Intel Xeon).", "search for the precursor's poses on the layer with the learned potential PET-MAD and D3(BJ), 2 runs (220 to 233 atoms): 1,346 to 1,831 s each on 16 vCPUs (AMD EPYC).", "search for the precursor's reaction in the layer with the learned potential PET-MAD and D3(BJ), 4 runs (220 to 233 atoms): 3,056 to 5,000 s each on 16 vCPUs (AMD EPYC).", "r²SCAN+rVV10 relaxation of a molecule in the DFT code, with the learned potential PET-MAD choosing the steps (21 atoms): 39 s on 8 vCPUs (AMD EPYC).", "r²SCAN+rVV10 single point of a molecule in the DFT code, with a search for lower electronic states (21 atoms): 40 s on 8 vCPUs (AMD EPYC).", "r²SCAN+rVV10 relaxation, with the learned potential PET-MAD choosing the steps, 9 runs (199 to 233 atoms): 140 to 1,819 s each on 16 vCPUs (AMD EPYC, Intel Xeon).", "anneals by molecular dynamics, and relaxations with a learned potential, and not DFT, 2 runs (220 to 233 atoms): 167 to 171 s each on one shared H100.", "a run of the DFT code that needed more memory, 11 runs (220 to 233 atoms): 1,043 to 5,034 s each on 16 vCPUs (AMD EPYC, Intel Xeon).", "r²SCAN+rVV10 single point, with a search for lower electronic states, 3 runs (220 to 233 atoms): 1,329 to 3,661 s each on 32 vCPUs (AMD EPYC, Intel Xeon).", "r²SCAN+rVV10 single point, with a search for lower electronic states, 3 runs (199 to 233 atoms): 1,629 to 3,752 s each on 16 vCPUs (AMD EPYC, Intel Xeon).", "r²SCAN+rVV10 held relaxation, with the learned potential PET-MAD choosing the steps, 2 runs (220 to 233 atoms): 357 to 802 s each on 16 vCPUs (AMD EPYC).", "rev-vdW-DF2 single point, with a search for lower electronic states, 2 runs (199 to 212 atoms): 1,497 to 1,722 s each on 16 vCPUs (Intel Xeon).", "optB88-vdW single point, with a search for lower electronic states, 2 runs (199 to 212 atoms): 1,103 to 1,837 s each on 16 vCPUs (AMD EPYC, Intel Xeon).", "rev-vdW-DF2 single point of a molecule in the DFT code, with a search for lower electronic states (21 atoms): 34 s on 8 vCPUs (AMD EPYC).", "optB88-vdW single point of a molecule in the DFT code, with a search for lower electronic states (21 atoms): 30 s on 8 vCPUs (AMD EPYC).", "rev-vdW-DF2 single point, with a search for lower electronic states, 4 runs (220 to 233 atoms): 689 to 2,136 s each on 32 vCPUs (AMD EPYC, Intel Xeon).", "optB88-vdW single point, with a search for lower electronic states, 4 runs (220 to 233 atoms): 596 to 1,389 s each on 32 vCPUs (AMD EPYC, Intel Xeon)."]}